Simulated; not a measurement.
{"formula": "InGeF3", "space_group": "Cm", "property": "refractive index and optical absorption", "method": {"name": "r²SCAN+rVV10 by independent particles, moved to HSE06's gap, without excitons, local fields, phonons or spin–orbit coupling", "program": "dft", "known_error": "In our tests on 54 crystals with direct gaps over 1.2 eV, it missed the refractive index measured below the gap by 3% on average, while Abbe numbers were about a quarter too high, and absorption near the edge was often only half the measured."}, "notes": ["Local fields would lower the index and the absorption most for light polarised perpendicular to its chains.", "The onsets share the error of HSE06's gap. In our tests on 31 oxides and halides of Zn, Cd, Ga, In, Ge, Sn or Sb, HSE06's gap was nearly always narrower than the measured one, by 0.55 eV on average.", "Coordinates of k are in the reciprocal axes of the conventional cell.", "The remaining notes are on the crystal's structure and ground state.", "The gap of a halide in r²SCAN+rVV10 is typically 25 to 35% too narrow, by our tests."], "caution": "The crystal's structure or ground state is in some doubt; see the notes after the results.", "structure": {"cell": {"a": 5.735, "b": 7.451, "c": 4.587, "beta": 92.64}, "sites": [["In", "2a", 0, 0, 0], ["Ge", "2a", 0.4954, 0, 0.4392], ["F", "2a", 0.3946, 0, 0.8208], ["F", "4b", 0.2646, 0.1698, 0.3346]], "relaxed_in": "r²SCAN+rVV10", "starting_structure": "a calculated one from the Alexandria database"}, "values": {"refractive_index_at_long_wavelengths": 1.84, "electronic_permittivity": 3.4, "refractive_index_at_589_nm": 1.91, "refractive_index_at_589_nm_by_polarisation": {"along b": 1.86, "at 27° from a": 1.91, "at 24° from c": 1.97}, "birefringence_at_long_wavelengths": 0.091, "birefringence_at_589_nm": 0.112, "abbe_number": 17, "onset_of_direct_absorption_at_1_per_μm_eV": 3.92, "onset_above_band_gap_eV": 0.74, "onset_of_direct_absorption_at_10_per_μm_eV": 4.66, "direct_absorption_at_589_nm_per_μm": 0, "efficiency_of_an_ideal_solar_cell_0.5_μm_thick_by_direct_absorption_percent": 0.9}, "ground_state": {"method": "r²SCAN+rVV10", "program": "dft", "energy_above_hull_meV_per_atom": 231, "magnetic_order": "none"}, "notes_on_the_results": {"notes": ["Every transition is moved up by 0.65 eV, which makes the least direct gap 3.17 eV, as in HSE06. That is also its band gap.", "The transition across r²SCAN+rVV10's least direct gap, at the zone-boundary point k = (0, 1, 0), is weak: its Kane energy 2|p|²/m is 0.03 eV, as a mean over polarisations. The first transition at that point whose mean Kane energy is 1 eV or more lies 2.00 eV higher.", "Direct absorption that is under 1 per μm, but can still matter in a thick piece, begins at the least direct gap of 3.17 eV.", "Some polarisation reaches 1 per μm at 3.60 eV, and at 4.41 eV all of them do, a spread of 0.80 eV. The first polarisation lies along a and the last at 17° from c, 76° apart.", "Up to 10 eV, the mean ε₂, smoothed by 0.1 eV, has a peak of 8.9 at 5.6 eV.", "Sunlight (AM1.5G) offers 1.1 mA/cm² above the band gap of 3.17 eV, of which a film 500 nm thick on a mirror, with no reflection at its front, absorbs 0.3. With only the radiative loss of a perfect absorber with that gap, a film's efficiency would be 0.9%.", "The remaining notes are on the crystal's structure and ground state.", "Another structure of this formula, one built by analogy in space group P2_1/m, lies 24 meV per atom below the crystal."]}, "run_times": {"this_property": ["HSE06 single point with band energies (5 atoms, 90 k-points, bands at 2 k-points): 9 s on 16 vCPUs (AMD EPYC).", "r²SCAN+rVV10 single point with independent-particle optics (5 atoms, 160 k-points, 80-point k-mesh for the optics, 44 bands, k·p interpolation between the k-points): 24 s on 4 vCPUs (AMD EPYC).", "r²SCAN+rVV10 single point with independent-particle optics (5 atoms, 160 k-points, 1 k-point for the optics, 10 empty bands): 17 s on 4 vCPUs (AMD EPYC).", "Together these used 5.1 vCPU-minutes."]}}